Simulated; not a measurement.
{"material": "amorphous SiO₂/largely crystalline HfO₂ with an oxide layer of 75% Ga and 25% Pr", "family": "dipole layers between amorphous silica and largely crystalline hafnia", "design": {"dopant": "Ga", "codopant": "Pr", "share": 25}, "added_cations_1e14_per_cm2": {"Ga": 5.44, "Pr": 1.81}, "method": "Learned potentials made this structure. NEP89 quenched the two films, and PET-MAD relaxed them, and then, with every mass set to 25 u, melted the middle of the stack at 5000 K, held it at 3200 K for 4.5 ps, cooled it to 1400 K in 9 ps and then to 100 K, and relaxed it. r²SCAN in our DFT code at 500 eV (PAW, Γ point, dipole correction) then relaxed it for up to 12 steps, towards 0.12 eV/Å. Atoms tagged 0 stayed where the potentials put them, and those tagged 2 moved as one body. The undoped stacks' and crystalline oxides' values were calculated beforehand in our DFT code, with the same PAW files. A threshold shift is the vacuum step of a blank, which is the same stack with a layer of HfO₂, less this stack's. The learned potential is poor for open 4f shells, so it melted La in place of Pr, and only the DFT relaxation tells the two apart. There Pr is trivalent, with its 4f electrons held in the core, so their levels are left out of the gap.", "check_against_measurements": "This method missed its check: for six elements, differences between mean shifts were 0.32 V off, where 0.25 was allowed and predicting no change gives 0.44. That supports a large change's direction, and not its size. The other quantities are unchecked. No measured shift was compared for Ga. No measured shift was compared for Pr.", "limits": "There is no silicon channel, gate metal or fixed charge, and the layer was put at the interface by hand. The potentials have no explicit long-range electrostatics. PET-MAD's energies favour large dipoles more than r²SCAN's do, so it probably exaggerates differences between layers. The slab's free faces can set its gap. The melt's height is fixed by an assumed volume for each oxide, which the added thickness mostly repeats.", "note": "This is one small glass. Its step scatters from glass to glass by 0.6 to 1.2 V, depending on the layer, so only the mean of many is a prediction. A state's shares are as our DFT code divides it among the atoms, and another division would give other shares.", "caution": "Some of these results are doubtful; see the notes after them.", "zero_of_the_shifts": "The blank only adds HfO₂ to HfO₂, which should shift nothing, yet its vacuum step lies 0.26 ± 0.05 V from that of the stack with no layer, for an unknown cause. So the zero of these shifts is unsure by about that much, and those from the blank were mostly more negative than the measured ones. This layer's mean shift is negative from the blank and positive from the stack with no layer, so the calculation doesn't show which way it moves a threshold.", "threshold_shift_of_all_cells_V": {"mean": -0.034, "standard_error": 0.068, "cells": 127, "mean_from_the_stack_with_no_layer": 0.227}, "r2SCAN": {"vacuum_step_hafnia_less_silica_eV": -0.993, "slab_gap_eV": 3.905, "highest_filled_state_shares": {"Si": 0.0, "O": 0.94, "Hf": 0.01, "Ga": 0.03, "Pr": 0.03}, "lowest_empty_state_shares": {"Si": 0.03, "O": 0.59, "Hf": 0.05, "Ga": 0.3, "Pr": 0.02}, "threshold_shift_V": -0.412, "largest_force_left_eV_per_angstrom": 0.107, "dopants": {"Ga": {"effective_coordination_number": 3.66, "oxygen_bond_angstrom": 1.836, "share_of_its_oxygens_on_Si": 0.29, "share_of_its_oxygens_on_Hf": 0.47}, "Pr": {"effective_coordination_number": 5.24, "oxygen_bond_angstrom": 2.465, "share_of_its_oxygens_on_Si": 0.23, "share_of_its_oxygens_on_Hf": 0.54}}, "Si_O_Si_bridges": 45, "oxygens_on_one_Si": 6, "O_O_bonds": 0}, "structure_from_the_learned_potentials": {"cell_angstrom": [10.5, 10.5, 29.0], "elements": "Si O Si O O Si Si O Si O O O O Si O Si O O O O Si O Si O O Si Si Si O O O O Si O O Si O O O Si O O O Si O Si O O O O O O O Si Si O O O O O O O Si Si Si O Si O O Si O O O Hf O O O Hf Hf O Hf O O O O O O O O O O Hf O O O Hf O O O Hf O O O O O Hf O O O Hf O Hf O Hf Hf O Hf O O O O O Hf Hf O Hf Hf O O O Hf O Hf Hf O O Hf O O O Hf O Hf Hf O O Ga Ga O O Ga O O Pr Ga O O O Ga O O Ga O Pr", "tags": "00001100011011111111101000011110101011010100110101001100111000000000110012211121221212212221111111212211222122122122121112221111221221122122211111111111111111111111", "positions_angstrom": [[4.75, 7.036, 8.76], [2.42, 5.132, 6.014], [0.911, 1.338, 6.279], [9.968, 1.146, 5.51], [8.306, 0.479, 12.072], [7.314, 5.615, 9.466], [4.015, 5.354, 6.391], [6.361, 6.863, 8.97], [9.177, 10.267, 5.943], [10.283, 7.89, 10.043], [5.635, 0.747, 11.972], [8.077, 5.046, 8.112], [2.928, 8.233, 16.052], [4.236, 0.639, 11.138], [6.288, 4.718, 10.373], [0.296, 8.05, 11.607], [0.222, 4.705, 10.356], [7.239, 4.421, 15.87], [4.534, 0.828, 9.553], [2.105, 8.879, 9.44], [1.611, 4.761, 9.494], [4.184, 5.686, 8.0], [2.993, 8.426, 10.719], [8.884, 2.545, 8.224], [4.571, 6.675, 5.603], [6.017, 2.934, 6.366], [1.333, 4.062, 6.607], [7.077, 1.275, 11.434], [10.106, 6.773, 12.329], [8.44, 5.852, 10.623], [3.652, 9.682, 11.458], [9.097, 10.41, 7.583], [9.739, 5.384, 11.475], [2.568, 8.235, 5.622], [7.224, 2.816, 11.835], [8.727, 3.839, 7.251], [10.41, 9.52, 12.068], [7.081, 1.131, 9.817], [7.56, 3.459, 6.162], [6.059, 4.3, 14.768], [10.188, 4.301, 6.614], [6.676, 4.825, 13.288], [1.618, 2.688, 5.773], [0.97, 7.788, 8.975], [1.669, 6.32, 9.052], [9.876, 0.487, 11.607], [4.386, 8.223, 7.699], [0.265, 1.62, 12.264], [6.209, 0.022, 7.618], [9.864, 0.685, 9.992], [0.701, 8.116, 7.441], [10.209, 9.089, 5.422], [3.165, 1.762, 11.564], [3.201, 3.363, 11.808], [6.171, 10.5, 5.988], [0.667, 1.459, 7.878], [9.705, 4.366, 12.735], [4.701, 3.782, 12.113], [2.72, 4.216, 10.526], [5.818, 1.536, 5.527], [7.659, 10.104, 5.412], [1.819, 3.884, 8.129], [4.148, 8.184, 6.077], [5.887, 1.155, 8.728], [1.2, 8.951, 6.136], [4.926, 4.071, 5.974], [9.696, 1.158, 8.469], [5.078, 9.391, 5.487], [5.404, 2.801, 14.658], [6.258, 4.107, 11.888], [1.77, 10.483, 6.148], [5.759, 2.565, 7.937], [9.364, 7.785, 19.318], [4.258, 2.51, 23.163], [0.257, 9.514, 21.575], [6.699, 4.305, 19.828], [6.715, 9.198, 17.877], [5.518, 9.575, 19.469], [6.924, 7.76, 22.06], [4.119, 7.37, 10.217], [4.26, 6.009, 23.162], [3.114, 0.761, 23.585], [9.202, 5.762, 17.549], [5.556, 7.759, 23.533], [4.246, 0.733, 19.81], [0.26, 6.012, 21.575], [5.508, 9.513, 21.576], [3.923, 6.381, 18.126], [0.305, 4.26, 23.53], [8.034, 2.51, 21.772], [8.036, 6.011, 21.77], [2.387, 7.743, 17.931], [6.706, 6.199, 17.906], [10.147, 7.75, 16.278], [2.715, 3.941, 16.263], [5.477, 5.969, 19.461], [9.227, 9.823, 17.442], [1.394, 0.715, 19.938], [8.364, 4.261, 23.583], [10.43, 5.97, 19.366], [5.505, 2.512, 21.576], [3.116, 7.761, 23.584], [1.222, 2.473, 17.95], [4.623, 10.098, 14.863], [0.254, 2.509, 21.572], [9.509, 2.509, 23.159], [3.113, 4.261, 23.587], [4.758, 5.365, 14.965], [5.555, 4.26, 23.532], [9.512, 9.51, 23.163], [6.728, 0.747, 19.775], [9.509, 6.009, 23.16], [0.308, 0.762, 23.532], [7.793, 4.244, 17.932], [1.672, 4.261, 22.059], [2.786, 9.512, 21.773], [2.759, 0.687, 18.449], [5.508, 6.01, 21.575], [6.235, 7.762, 20.043], [1.426, 7.804, 19.849], [1.372, 4.252, 19.898], [8.366, 0.762, 23.587], [4.26, 9.511, 23.162], [6.922, 0.761, 22.061], [7.484, 7.528, 15.626], [10.433, 9.546, 19.457], [8.333, 7.751, 17.388], [4.182, 4.37, 19.713], [2.783, 2.512, 21.774], [2.787, 6.01, 21.773], [5.247, 2.544, 19.49], [5.556, 0.762, 23.534], [1.672, 0.76, 22.058], [2.702, 4.325, 18.329], [2.314, 3.682, 13.15], [8.034, 9.511, 21.779], [1.674, 7.761, 22.058], [3.813, 9.216, 18.417], [8.365, 7.758, 23.586], [0.307, 7.762, 23.531], [6.922, 4.261, 22.058], [9.313, 4.281, 19.581], [7.799, 0.866, 17.878], [10.342, 2.52, 19.421], [1.04, 10.182, 14.853], [1.355, 5.939, 17.917], [2.814, 9.946, 15.287], [5.62, 1.096, 15.185], [1.906, 7.775, 11.741], [8.996, 2.533, 17.776], [0.125, 9.489, 16.213], [7.118, 0.715, 16.035], [6.459, 2.578, 17.92], [5.354, 7.682, 16.057], [0.446, 3.074, 13.26], [2.784, 0.993, 16.354], [3.68, 2.504, 18.24], [1.264, 9.602, 17.85], [1.614, 2.432, 16.11], [9.35, 0.734, 19.583], [0.286, 3.074, 15.06], [2.932, 4.913, 14.721], [1.508, 5.951, 14.575], [9.931, 5.739, 15.067]]}, "structure_after_r2SCAN": {"cell_angstrom": [10.5, 10.5, 29.0], "elements": "Si O Si O O Si Si O Si O O O O Si O Si O O O O Si O Si O O Si Si Si O O O O Si O O Si O O O Si O O O Si O Si O O O O O O O Si Si O O O O O O O Si Si Si O Si O O Si O O O Hf O O O Hf Hf O Hf O O O O O O O O O O Hf O O O Hf O O O Hf O O O O O Hf O O O Hf O Hf O Hf Hf O Hf O O O O O Hf Hf O Hf Hf O O O Hf O Hf Hf O O Hf O O O Hf O Hf Hf O O Ga Ga O O Ga O O Pr Ga O O O Ga O O Ga O Pr", "tags": "00001100011011111111101000011110101011010100110101001100111000000000110012211121221212212221111111212211222122122122121112221111221221122122211111111111111111111111", "positions_angstrom": [[4.75, 7.036, 8.76], [2.42, 5.132, 6.014], [0.911, 1.338, 6.279], [9.968, 1.146, 5.51], [8.289, 0.498, 12.076], [7.289, 5.61, 9.433], [4.015, 5.354, 6.391], [6.361, 6.863, 8.97], [9.177, 10.267, 5.943], [10.274, 7.925, 10.022], [5.604, 0.767, 11.986], [8.077, 5.046, 8.112], [2.599, 8.471, 15.822], [4.215, 0.63, 11.138], [6.28, 4.64, 10.259], [0.274, 8.092, 11.589], [0.125, 4.769, 10.295], [7.034, 4.622, 15.675], [4.53, 0.833, 9.557], [2.114, 8.875, 9.427], [1.546, 4.765, 9.48], [4.184, 5.686, 8.0], [2.988, 8.413, 10.711], [8.884, 2.545, 8.224], [4.571, 6.675, 5.603], [6.017, 2.934, 6.366], [1.333, 4.062, 6.607], [7.051, 1.29, 11.448], [10.021, 6.844, 12.285], [8.355, 5.949, 10.597], [3.673, 9.653, 11.447], [9.097, 10.41, 7.583], [9.653, 5.466, 11.414], [2.568, 8.235, 5.622], [7.173, 2.832, 11.858], [8.727, 3.839, 7.251], [10.423, 9.571, 12.046], [7.066, 1.146, 9.83], [7.56, 3.459, 6.162], [5.841, 4.496, 14.6], [10.188, 4.301, 6.614], [6.497, 4.949, 13.125], [1.618, 2.688, 5.773], [0.97, 7.788, 8.975], [1.662, 6.321, 9.043], [9.851, 0.525, 11.599], [4.386, 8.223, 7.699], [0.208, 1.718, 12.187], [6.209, 0.022, 7.618], [9.842, 0.676, 9.982], [0.701, 8.116, 7.441], [10.209, 9.089, 5.422], [3.095, 1.703, 11.58], [3.11, 3.313, 11.781], [6.171, 10.5, 5.988], [0.667, 1.459, 7.878], [9.552, 4.451, 12.657], [4.631, 3.723, 11.947], [2.6, 4.168, 10.521], [5.818, 1.536, 5.527], [7.659, 10.104, 5.412], [1.819, 3.884, 8.129], [4.148, 8.184, 6.077], [5.887, 1.155, 8.728], [1.2, 8.951, 6.136], [4.926, 4.071, 5.974], [9.696, 1.158, 8.469], [5.078, 9.391, 5.487], [5.136, 3.021, 14.526], [6.176, 4.1, 11.789], [1.77, 10.483, 6.148], [5.759, 2.565, 7.937], [9.004, 8.014, 19.065], [3.852, 2.752, 22.928], [-0.149, 9.756, 21.34], [6.334, 4.542, 19.595], [6.325, 9.403, 17.597], [5.168, 9.805, 19.224], [6.518, 8.002, 21.826], [4.106, 7.346, 10.214], [3.854, 6.251, 22.927], [2.708, 1.003, 23.35], [8.887, 5.986, 17.302], [5.151, 8.001, 23.298], [3.907, 0.956, 19.605], [-0.146, 6.254, 21.34], [5.102, 9.755, 21.342], [3.606, 6.67, 17.882], [-0.101, 4.502, 23.295], [7.628, 2.752, 21.537], [7.63, 6.253, 21.535], [2.027, 7.977, 17.68], [6.366, 6.427, 17.663], [9.866, 7.974, 16.027], [2.499, 4.148, 16.099], [5.131, 6.215, 19.22], [8.88, 10.037, 17.192], [1.012, 0.954, 19.712], [7.958, 4.503, 23.348], [10.076, 6.213, 19.128], [5.099, 2.754, 21.341], [2.71, 8.004, 23.349], [0.886, 2.725, 17.746], [4.342, 10.308, 14.687], [-0.152, 2.752, 21.337], [9.103, 2.752, 22.924], [2.707, 4.503, 23.353], [4.566, 5.589, 14.781], [5.149, 4.502, 23.297], [9.106, 9.752, 22.928], [6.371, 0.976, 19.523], [9.103, 6.252, 22.925], [-0.098, 1.004, 23.297], [7.466, 4.478, 17.731], [1.267, 4.503, 21.824], [2.38, 9.754, 21.538], [2.419, 0.894, 18.268], [5.102, 6.252, 21.34], [5.89, 8.001, 19.804], [1.053, 8.039, 19.606], [0.997, 4.493, 19.68], [7.96, 1.005, 23.352], [3.854, 9.753, 22.927], [6.517, 1.003, 21.826], [7.175, 7.739, 15.363], [10.061, 9.77, 19.216], [8.009, 7.98, 17.089], [3.834, 4.626, 19.478], [2.377, 2.754, 21.539], [2.381, 6.252, 21.538], [4.903, 2.774, 19.256], [5.15, 1.004, 23.299], [1.266, 1.002, 21.823], [2.353, 4.553, 18.137], [2.218, 3.694, 13.103], [7.629, 9.753, 21.544], [1.268, 8.003, 21.824], [3.441, 9.445, 18.221], [7.96, 8.0, 23.352], [-0.099, 8.004, 23.296], [6.516, 4.503, 21.824], [8.953, 4.527, 19.355], [7.474, 1.11, 17.638], [9.987, 2.754, 19.194], [0.754, 10.458, 14.658], [1.022, 6.161, 17.68], [2.526, 10.181, 15.088], [5.372, 1.286, 14.956], [1.876, 7.779, 11.717], [8.666, 2.771, 17.554], [-0.199, 9.73, 15.974], [6.906, 0.964, 15.757], [6.118, 2.806, 17.679], [5.007, 7.854, 15.908], [0.3, 3.183, 13.175], [2.526, 1.202, 16.183], [3.312, 2.723, 18.08], [0.909, 9.841, 17.619], [1.387, 2.647, 15.952], [8.983, 0.96, 19.327], [0.034, 3.286, 14.949], [2.752, 5.086, 14.554], [1.326, 6.087, 14.348], [9.725, 5.882, 14.935]]}, "notes_on_the_results": {"known_limit": "Where our DFT code holds a lanthanide's 4f shell in the core, it uses pslibrary's PAW files with an added f projector. That projector was set by agreement with VASP, so a repeat in VASP isn't wholly independent. "}, "run_times": ["melt and quench of 2 cells with the learned potential PET-MAD, 64 runs (164 atoms): 2,189 to 5,315 s each on 4 vCPUs (AMD EPYC, Intel Xeon).", "r²SCAN relaxation in our DFT code, 127 runs (164 atoms): 112 to 1,288 s each on 16 vCPUs (AMD EPYC, Intel Xeon).", "HSE06 single point in our DFT code, 4 runs (164 atoms): 423 to 804 s each on 16 vCPUs (AMD EPYC, Intel Xeon).", "r²SCAN relaxation in our DFT code (164 atoms): 599 s on 16 vCPUs (AMD EPYC)."]}